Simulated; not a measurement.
{"formula": "AgZn3GaS5", "space_group": "P1", "property": "point defect", "of": {"defect": "Al on Zn's site", "site": ["Zn", "1a", 0.497, 0.3434, 0.9973]}, "method": {"name": "HSE06 supercell at one k-point, with the atoms held where r²SCAN left them after a search in PBEsol, and corrected for its size", "program": "VASP 6.6.1, with our DFT code for the band gap and the permittivities, and pydefect 0.10.1 for the correction", "known_error": "Twenty donors' levels were 0.13 eV from measured ones on average, but the eight deeper than 0.1 eV were 0.3 off and the worst 1.2."}, "notes": ["Only the nearest neighbours are listed, so longer bonds may be left out.", "The remaining notes are on the crystal's structure and ground state.", "r²SCAN puts Cu's and Ag's filled d levels too high, so such a compound's gap is typically 0.6 to 1.1 eV too narrow, and can close."], "caution": "Some of these results are doubtful; see the notes after them.", "structure": {"cell": {"a": 6.339, "b": 6.667, "c": 10.193, "alpha": 70.97, "beta": 90, "gamma": 89.96}, "sites": [["Ag", "1a", 0, 0, 0], ["Ag", "1a", 0.4981, 0.1329, 0.4015], ["Zn", "1a", 0.0056, 0.7866, 0.407], ["Zn", "1a", 0.0064, 0.4077, 0.1982], ["Zn", "1a", 0.497, 0.3434, 0.9973], ["Zn", "1a", 0.5087, 0.9243, 0.8072], ["Zn", "1a", 0.512, 0.5241, 0.6027], ["Zn", "1a", 1.0029, 0.596, 0.8029], ["Ga", "1a", 0.0052, 0.1915, 0.6002], ["Ga", "1a", 0.5057, 0.7268, 0.2027], ["S", "1a", 0.1007, 0.1283, 0.4016], ["S", "1a", 0.1356, 0.5154, 0.6051], ["S", "1a", 0.1349, 0.3567, 1.0011], ["S", "1a", 0.1393, 0.9303, 0.784], ["S", "1a", 0.1457, 0.7206, 0.2161], ["S", "1a", 0.6025, 0.9985, 0.0085], ["S", "1a", 0.6338, 0.6, 0.7976], ["S", "1a", 0.6369, 0.7737, 0.4], ["S", "1a", 0.6377, 0.4181, 0.1877], ["S", "1a", 0.6456, 0.1926, 0.6179]], "relaxed_in": "r²SCAN", "starting_structure": "a calculated one from the Materials Project"}, "values": {"host_band_gap_eV": 2.85, "stable_charges": [1, 0], "transition_levels": [{"charges": "+1/0", "above_valence_band_eV": 2.82, "below_conduction_band_eV": 0.04, "kind": "shallow donor"}]}, "ground_state": {"method": "r²SCAN", "program": "our DFT code", "energy_above_hull_meV_per_atom": 13, "magnetic_order": "none"}, "notes_on_the_results": {"notes": ["Charges from +1 to −1 were calculated, in a supercell of 80 atoms whose images lie 12.0 Å apart. There, at one mean-value k-point, away from Γ, VASP relaxed twelve defect structures with PBEsol, and then, with r²SCAN, the best at each charge that the defect held. A relaxation stops, often at its first step in the second functional, once it is predicted to gain under 4 meV more in the first or 8 meV in the second, and that gain is counted. One that runs out of steps may have up to 50 meV left. The size correction (after Kumagai and Oba) uses a static permittivity of 8.5 to 8.9 by axis. Of three sites it is on the one that is lowest at a charge of +1, by 0.10 and 0.21 eV in PBEsol. Its other charges were started only there, and on another site its levels may differ. Of the six sites that Zn has, only three were calculated.", "VASP then ran HSE06 on three of the defect's structures and on the perfect cell, with the atoms held. Those are the states that were stable in r²SCAN or might become so, and the hybrid hasn't tested any other charge. The valence-band top is the perfect cell's highest level, moved by r²SCAN's step from its k-point to the true top, and the gap of 2.9 eV is HSE06's by our DFT code.", "As the Fermi level rises through the gap, the defect's charge goes from +1 to 0. (+1/0) is shallow: no deeper state of its electron was found, and a hydrogen-like model with a calculated band mass of 0.2 free-electron masses binds it by roughly 0.037 eV. No negative state was found to be stable in the gap (though the crossing (+1/−1) lies only 0.23 eV inside the conduction band).", "Counting from the valence-band top, the study from r²SCAN's energies, in the same gap, has (+1/0) shallow, about 0.037 eV from the conduction-band bottom by a hydrogen-like model.", "At a charge of +1, it has 4 S at 2.24 to 2.29 Å, where Zn had 4 S at 2.30 to 2.36 Å.", "In HSE06 some of the charge is in a band at a charge of 0, so that state is left out.", "These further numbers aren't settled. A state at a charge of 0 isn't counted, since some of the charge is in a band. If it is counted, then by HSE06's own states, at +1, 0 and −1, (+1/0) lies 0.48 eV inside the conduction band. The energy of so spread an electron depends on the cell. At its one k-point, the perfect crystal's lowest empty level lies 0.77 eV above the conduction-band bottom, and the electron gains up to 0.08 eV by exchange with itself.", "A shallow level's depth isn't the hybrid's own, since the model takes its mass and permittivity from the study in r²SCAN. HSE06 often makes so wide a gap too narrow, by a few tenths of an eV or, in the widest, by over 2 eV, so levels may lie further from one edge or both than is given, and one just inside the true gap may be missed."]}, "run_times": {"this_property": ["Our DFT code, r²SCAN single point (20 atoms, 24 k-points): 15 s on 4 vCPUs (AMD EPYC 9R45).", "Our DFT code, HSE06 single point (20 atoms, 24 k-points): 3.4 min on 16 vCPUs (AMD EPYC).", "Our DFT code, r²SCAN single point with band energies (20 atoms, 75 k-points, bands at 4 k-points): 51 s on 4 vCPUs (AMD EPYC 9R45).", "Our DFT code, r²SCAN DFPT Γ-point phonons, permittivity and Born charges with their ground state (20 atoms, 36 k-points, further k-points of its own for the field's response): 3.8 min on 16 vCPUs (AMD EPYC).", "pydefect, finite-size charge corrections, 16 runs: 2 to 3 s each on 4 vCPUs, summing to 34 s.", "Its runs, timed or not, include those on the perfect crystal, and the semilocal search for the defect's structures."]}}